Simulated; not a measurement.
{"formula": "CsRbWSe4", "space_group": "P2_1/m", "property": "electric field gradients and quadrupole couplings", "method": {"name": "r²SCAN+rVV10", "program": "dft", "known_error": "In our tests on 74 crystals, 83 quadrupole couplings of various elements lay typically 10% from the measured ones, and within 25% four times in five, though small ones can be far off."}, "notes": ["The gradients are for atoms at rest. Vzz is the tensor's principal value of largest size. A coupling is the size of eQVzz/h, for the isotope's tabulated quadrupole moment Q (Stone, IAEA, INDC(NDS)-0833, 2021). A site's number counts its element's sites in the structure's order.", "Spin–orbit coupling is left out, which can move the gradients at and beside W. In our tests it moved some heavy elements' by next to nothing, and Bi's in Bi₂Se₃ by over half.", "We haven't compared a gradient at W with measurement, so the known error doesn't cover it.", "The remaining notes are on the crystal's structure and ground state.", "The gap in r²SCAN+rVV10 is typically 20 to 30% too narrow, by our tests."], "caution": "Some of these results are doubtful; see the notes after them.", "structure": {"cell": {"a": 6.892, "b": 7.307, "c": 10.166, "beta": 108.7}, "sites": [["Cs", "2e", 0.2583, 0.25, 0.3881], ["Rb", "2e", 0.6902, 0.25, 0.9847], ["W", "2e", 0.116, 0.25, 0.7737], ["Se", "2e", 0.1974, 0.25, 0.0151], ["Se", "2e", 0.7641, 0.25, 0.6673], ["Se", "4f", 0.2565, 0.5056, 0.7053]], "relaxed_in": "r²SCAN+rVV10", "starting_structure": "a calculated one from the Alexandria database"}, "values": {"sites": {"Cs": {"Vzz_1e21_V_per_m2": -2.27, "asymmetry": 0.86, "isotope": "133Cs", "quadrupole_coupling_size_MHz": 0.188, "highest_NQR_line_MHz": 0.037}, "Rb": {"Vzz_1e21_V_per_m2": 2.53, "asymmetry": 0.77, "Vzz_axis": "along b (towards a neighbouring Se)", "isotope": "87Rb", "quadrupole_coupling_size_MHz": 8.16, "highest_NQR_line_MHz": 4.46}, "W": {"Vzz_1e21_V_per_m2": -2.31, "asymmetry": 0.94}, "Se1": {"Vzz_1e21_V_per_m2": 4.4, "asymmetry": 0.39}, "Se2": {"Vzz_1e21_V_per_m2": 3.38, "asymmetry": 0.57}, "Se3": {"Vzz_1e21_V_per_m2": 1.36, "asymmetry": 0.93}}}, "ground_state": {"method": "r²SCAN+rVV10", "program": "dft", "energy_above_hull_meV_per_atom": 3, "magnetic_order": "none"}, "notes_on_the_results": {"notes": ["Where the asymmetry is near 1, Vzz's sign and axis say little."]}, "run_times": {"this_property": ["r²SCAN+rVV10 single point with electric field gradients (14 atoms, 90 k-points): 17 s on 16 vCPUs (Intel Xeon)."]}}